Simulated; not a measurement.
{"formula": "Bi2W2O9", "space_group": "Pbcn", "property": "point defect", "of": {"defect": "Pb on Bi's site"}, "method": {"name": "HSE06 supercell at one k-point, with the atoms held where r²SCAN left them after a search in PBEsol, and corrected for its size", "program": "VASP 6.6.1, with our DFT code for the band gap and the permittivities, and pydefect 0.10.1 for the correction", "known_error": "Only two deep acceptors' levels were checked, which were 0.06 and 0.13 eV deeper than measured."}, "notes": ["Charges from +1 to −1 were calculated, in a supercell of 208 atoms whose images lie 10.9 Å apart. There, at one mean-value k-point, away from Γ, VASP relaxed eight defect structures with PBEsol, and then, with r²SCAN, the best at each charge that the defect held. A relaxation stops, often at its first step in the second functional, once it is predicted to gain under 4 meV more in the first or 8 meV in the second, and that gain is counted. One that runs out of steps may have up to 50 meV left. The size correction (after Kumagai and Oba) uses a static permittivity of 31 to 56 by axis.", "Spin–orbit coupling is left out, and could move a level in the 6p shell of Pb by half an eV or more, though hardly one in its 6s shell.", "Only the nearest neighbours are listed, so longer bonds may be left out.", "In such a compound of Bi and W, HSE06's gap may be too wide as well as too narrow, and the levels' depths err with it."], "structure": {"cell": {"a": 23.837, "b": 5.437, "c": 5.458}, "sites": [["Bi", "8d", 0.1963, 0.2282, 0.134], ["W", "8d", 0.0764, 0.2543, 0.6666], ["O", "4c", 0, 0.6911, 0.25], ["O", "8d", 0.0655, 0.0423, 0.4256], ["O", "8d", 0.0879, 0.4695, 0.9937], ["O", "8d", 0.1514, 0.1809, 0.7269], ["O", "8d", 0.2498, 0.0121, 0.414]], "relaxed_in": "r²SCAN", "starting_structure": "a measured one from the Crystallography Open Database"}, "values": {"host_band_gap_eV": 3.57, "stable_charges": [1, -1], "transition_levels": [{"charges": "+1/-1", "above_valence_band_eV": 1.11, "below_conduction_band_eV": 2.46}]}, "ground_state": {"method": "r²SCAN", "program": "our DFT code", "energy_above_hull_meV_per_atom": 0, "magnetic_order": "none"}, "notes_on_the_results": {"notes": ["VASP then ran HSE06 on four of the defect's structures and on the perfect cell, with the atoms held. Those are the states that were stable in r²SCAN or might become so, and the hybrid hasn't tested any other charge. The valence-band top is the perfect cell's highest level, moved by r²SCAN's step from its k-point to the true top, and the gap of 3.6 eV is HSE06's by our DFT code. These values leave out spin–orbit coupling, which narrows the ground state's gap by 0.09 eV.", "As the Fermi level rises through the gap, the defect's charge goes from +1 to −1. (+1/−1) lies 1.11 eV above the valence-band top and 2.46 eV below the conduction-band bottom. It takes more than one electron at once (negative U), and there the charge 0 lies 0.19 eV higher.", "Counting from the valence-band top, the study from r²SCAN's energies, in the same gap, has (+1/−1) at 1.14 eV.", "At a charge of −1, it has 7 O at 2.40 to 2.89 Å, where Bi had 7 O at 2.18 to 3.00 Å. At a charge of +1, it has 6 O at 2.16 to 2.34 Å, where Bi had 6 O at 2.18 to 2.52 Å.", "The remaining notes are on the crystal's structure and ground state.", "Without spin–orbit coupling, a wide gap in r²SCAN of an oxide of Bi is typically within about 10% of the measured edge of absorption."]}, "run_times": {"this_property": ["Our DFT code, r²SCAN single point (52 atoms, 18 k-points): 34 s on 4 vCPUs (AMD EPYC).", "Our DFT code, HSE06 single point with band energies (52 atoms, 18 k-points, bands at 4 k-points): 5.3 min on 32 vCPUs (AMD EPYC).", "Our DFT code, r²SCAN single point with band energies (52 atoms, 30 k-points, bands at 4 k-points): 18 s on 16 vCPUs (AMD EPYC).", "Our DFT code, r²SCAN DFPT Γ-point phonons, permittivity and Born charges with their ground state (52 atoms, 24 k-points, further k-points of its own for the field's response): 6.8 min on 16 vCPUs (AMD EPYC).", "pydefect, finite-size charge corrections, 16 runs: 3 to 12 s each on 4 vCPUs, summing to 80 s.", "Its runs, timed or not, include those on the perfect crystal, and the semilocal search for the defect's structures."]}}